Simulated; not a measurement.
{"series": "Ions by the loss of Et from GeEt₄₋ₙClₙ, in the gas", "what_changes": "the number of Et ligands that Cl replaces, n", "about": "These values are gathered from the members' own records, and the series may have further members that aren't given here. A pair of members is compared in the methods that have both. The methods disagree on it if two put it in opposite orders, each by more than any stated margin, and it's otherwise too close to tell if one is within that margin. Signs are counted likewise. A percentage is null where the mean size is within the margin. Agreement between methods doesn't show that they're right.", "quantities": [{"quantity": "the threshold at 0 K of dissociative attachment, with the electron on what is lost, in eV", "methods_and_checks": ["A threshold is the least energy that an electron has to bring for the parts at rest, with no barrier or resonance calculated, and a negative one means that the step gives out energy. Single points in PySCF, in a triple-zeta basis with diffuse functions (quadruple zeta for CCSD(T)), on ωB97X-D3(BJ) structures, with a shared spin–orbit shift and, unless the value is vertical, zero-point energy. A member may never have been made. Each ion has the lowest form that any start reached. Other isomers weren't searched for, and may lie lower. Thresholds of attachment aren't checked against measurements."], "members": [{"member": "e⁻ + GeEt4 → GeEt3 + C2H5⁻", "ωB97M-V": 3.52, "PBE0-D3(BJ)": 3.53, "r²SCAN-D4": 3.4, "B2GP-PLYP-D3(BJ)": 3.59, "CCSD(T)": 3.57}, {"member": "e⁻ + GeEt3Cl → GeEt2Cl + C2H5⁻", "ωB97M-V": 3.49, "PBE0-D3(BJ)": 3.51, "r²SCAN-D4": 3.37, "B2GP-PLYP-D3(BJ)": 3.57}, {"member": "e⁻ + GeEt2Cl2 → GeEtCl2 + C2H5⁻", "ωB97M-V": 3.45, "PBE0-D3(BJ)": 3.48, "r²SCAN-D4": 3.33, "B2GP-PLYP-D3(BJ)": 3.55, "CCSD(T)": 3.54}, {"member": "e⁻ + GeEtCl3 → GeCl3 + C2H5⁻", "ωB97M-V": 3.48, "PBE0-D3(BJ)": 3.51, "r²SCAN-D4": 3.37, "B2GP-PLYP-D3(BJ)": 3.6, "CCSD(T)": 3.58}], "agreement": {"margin": 0.05, "all methods": {"on_each_member's_sign": {"agree": 4, "disagree": 0}, "on_each_pair's_order": {"agree": 0, "disagree": 0, "too_close_to_tell": 6}}, "PBE0-D3(BJ) against ωB97M-V": {"on_each_member's_sign": {"agree": 4, "disagree": 0}, "on_each_pair's_order": {"agree": 0, "disagree": 0, "too_close_to_tell": 6}, "mean_difference": 0.0225, "mean_absolute_difference_as_percent_of_the_mean_size": 0.6, "mean_absolute_difference_in_changes_between_members_as_percent_of_their_mean_size": null}, "r²SCAN-D4 against ωB97M-V": {"on_each_member's_sign": {"agree": 4, "disagree": 0}, "on_each_pair's_order": {"agree": 1, "disagree": 0, "too_close_to_tell": 5}, "mean_difference": -0.118, "mean_absolute_difference_as_percent_of_the_mean_size": 3.4, "mean_absolute_difference_in_changes_between_members_as_percent_of_their_mean_size": null}, "B2GP-PLYP-D3(BJ) against ωB97M-V": {"on_each_member's_sign": {"agree": 4, "disagree": 0}, "on_each_pair's_order": {"agree": 0, "disagree": 0, "too_close_to_tell": 6}, "mean_difference": 0.0925, "mean_absolute_difference_as_percent_of_the_mean_size": 2.7, "mean_absolute_difference_in_changes_between_members_as_percent_of_their_mean_size": null}, "CCSD(T) against ωB97M-V": {"on_each_member's_sign": {"agree": 3, "disagree": 0}, "on_each_pair's_order": {"agree": 0, "disagree": 0, "too_close_to_tell": 3}, "mean_difference": 0.08, "mean_absolute_difference_as_percent_of_the_mean_size": 2.3, "mean_absolute_difference_in_changes_between_members_as_percent_of_their_mean_size": null}}}, {"quantity": "the threshold at 0 K of dissociative ionisation, in eV", "methods_and_checks": ["A threshold is the least energy that an electron has to bring for the parts at rest, with no barrier or resonance calculated, and a negative one means that the step gives out energy. Single points in PySCF, in a triple-zeta basis with diffuse functions (quadruple zeta for CCSD(T)), on ωB97X-D3(BJ) structures, with a shared spin–orbit shift and, unless the value is vertical, zero-point energy. A member may never have been made. Each ion has the lowest form that any start reached. Other isomers weren't searched for, and may lie lower. The check that follows covers only the members that are marked as within it. On 16 measured thresholds of dissociative ionisation (of halomethanes, three hydrides and three carbonyls), ωB97M-V is off by a mean of 0.25 eV (2.1%), which passes the limit of 3% that was set beforehand, as do its trends."], "members": [{"member": "e⁻ + GeEt4 → GeEt3⁺ + C2H5 + 2 e⁻", "ωB97M-V": 9.29, "PBE0-D3(BJ)": 9.17, "r²SCAN-D4": 9.08, "B2GP-PLYP-D3(BJ)": 9.28, "CCSD(T)": 9.46}, {"member": "e⁻ + GeEt2Cl2 → GeEtCl2⁺ + C2H5 + 2 e⁻", "ωB97M-V": 10.73, "PBE0-D3(BJ)": 10.62, "r²SCAN-D4": 10.49, "B2GP-PLYP-D3(BJ)": 10.71, "CCSD(T)": 10.84}, {"member": "e⁻ + GeEtCl3 → GeCl3⁺ + C2H5 + 2 e⁻", "ωB97M-V": 11.72, "PBE0-D3(BJ)": 11.65, "r²SCAN-D4": 11.53, "B2GP-PLYP-D3(BJ)": 11.72, "CCSD(T)": 11.79}], "agreement": {"margin": 0.05, "all methods": {"on_each_member's_sign": {"agree": 3, "disagree": 0}, "on_each_pair's_order": {"agree": 3, "disagree": 0}}, "PBE0-D3(BJ) against ωB97M-V": {"on_each_member's_sign": {"agree": 3, "disagree": 0}, "on_each_pair's_order": {"agree": 3, "disagree": 0}, "mean_difference": -0.1, "mean_absolute_difference_as_percent_of_the_mean_size": 0.9, "mean_absolute_difference_in_changes_between_members_as_percent_of_their_mean_size": 2.1}, "r²SCAN-D4 against ωB97M-V": {"on_each_member's_sign": {"agree": 3, "disagree": 0}, "on_each_pair's_order": {"agree": 3, "disagree": 0}, "mean_difference": -0.213, "mean_absolute_difference_as_percent_of_the_mean_size": 2.0, "mean_absolute_difference_in_changes_between_members_as_percent_of_their_mean_size": 2.1}, "B2GP-PLYP-D3(BJ) against ωB97M-V": {"on_each_member's_sign": {"agree": 3, "disagree": 0}, "on_each_pair's_order": {"agree": 3, "disagree": 0}, "mean_difference": -0.01, "mean_absolute_difference_as_percent_of_the_mean_size": 0.1, "mean_absolute_difference_in_changes_between_members_as_percent_of_their_mean_size": 0.8}, "CCSD(T) against ωB97M-V": {"on_each_member's_sign": {"agree": 3, "disagree": 0}, "on_each_pair's_order": {"agree": 3, "disagree": 0}, "mean_difference": 0.117, "mean_absolute_difference_as_percent_of_the_mean_size": 1.1, "mean_absolute_difference_in_changes_between_members_as_percent_of_their_mean_size": 4.1}}}, {"quantity": "the threshold at 0 K of dissociative attachment, with the electron on what remains, in eV", "methods_and_checks": ["A threshold is the least energy that an electron has to bring for the parts at rest, with no barrier or resonance calculated, and a negative one means that the step gives out energy. Single points in PySCF, in a triple-zeta basis with diffuse functions (quadruple zeta for CCSD(T)), on ωB97X-D3(BJ) structures, with a shared spin–orbit shift and, unless the value is vertical, zero-point energy. A member may never have been made. Each ion has the lowest form that any start reached. Other isomers weren't searched for, and may lie lower. Thresholds of attachment aren't checked against measurements."], "members": [{"member": "e⁻ + GeEt4 → GeEt3⁻ + C2H5", "ωB97M-V": 1.95, "PBE0-D3(BJ)": 1.95, "r²SCAN-D4": 1.72, "B2GP-PLYP-D3(BJ)": 2.0, "CCSD(T)": 1.99}, {"member": "e⁻ + GeEt2Cl2 → GeEtCl2⁻ + C2H5", "ωB97M-V": 0.33, "PBE0-D3(BJ)": 0.36, "r²SCAN-D4": 0.19, "B2GP-PLYP-D3(BJ)": 0.41, "CCSD(T)": 0.44}, {"member": "e⁻ + GeEtCl3 → GeCl3⁻ + C2H5", "ωB97M-V": -0.64, "PBE0-D3(BJ)": -0.61, "r²SCAN-D4": -0.78, "B2GP-PLYP-D3(BJ)": -0.55, "CCSD(T)": -0.49}], "agreement": {"margin": 0.05, "all methods": {"on_each_member's_sign": {"agree": 3, "disagree": 0}, "on_each_pair's_order": {"agree": 3, "disagree": 0}}, "PBE0-D3(BJ) against ωB97M-V": {"on_each_member's_sign": {"agree": 3, "disagree": 0}, "on_each_pair's_order": {"agree": 3, "disagree": 0}, "mean_difference": 0.02, "mean_absolute_difference_as_percent_of_the_mean_size": 2.1, "mean_absolute_difference_in_changes_between_members_as_percent_of_their_mean_size": 1.2}, "r²SCAN-D4 against ωB97M-V": {"on_each_member's_sign": {"agree": 3, "disagree": 0}, "on_each_pair's_order": {"agree": 3, "disagree": 0}, "mean_difference": -0.17, "mean_absolute_difference_as_percent_of_the_mean_size": 17.5, "mean_absolute_difference_in_changes_between_members_as_percent_of_their_mean_size": 3.5}, "B2GP-PLYP-D3(BJ) against ωB97M-V": {"on_each_member's_sign": {"agree": 3, "disagree": 0}, "on_each_pair's_order": {"agree": 3, "disagree": 0}, "mean_difference": 0.0733, "mean_absolute_difference_as_percent_of_the_mean_size": 7.5, "mean_absolute_difference_in_changes_between_members_as_percent_of_their_mean_size": 1.5}, "CCSD(T) against ωB97M-V": {"on_each_member's_sign": {"agree": 3, "disagree": 0}, "on_each_pair's_order": {"agree": 3, "disagree": 0}, "mean_difference": 0.1, "mean_absolute_difference_as_percent_of_the_mean_size": 10.3, "mean_absolute_difference_in_changes_between_members_as_percent_of_their_mean_size": 4.2}}}]}